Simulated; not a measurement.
{"title": "On MgF₂(110), SiHCl(CH₃)₂ hands one H to one Mg atom, and leaves with one of the surface's halogen atoms", "sort": "barrier of a ligand exchange", "process": "A model of a step in thermal atomic layer etching. Materials and reagents are varied systematically, so this pair needn't be a known or workable etch.", "equation": "F* + SiHCl(CH₃)₂ → H* + SiFCl(CH₃)₂", "notation": "A star marks what is bound to the surface. Each gas is the one written molecule, though some would condense or form dimers, as those of Al and Ga do strongly.", "surface": "MgF₂(110). The reacting atom is one of the top Mg atoms, chosen for its low coordination. It starts with 5 F as neighbours, of which no F is terminal. Only paths that hand the ligand to that atom were searched.", "series": [{"series": "On fluorides and fluorinated surfaces, SiHCl(CH₃)₂ hands one H to a metal atom, and leaves with one of the surface's halogen atoms", "what_changes": "the surface", "here": "MgF₂(110)"}, {"series": "On the (110) face of a rutile difluoride, SiHCl(CH₃)₂ hands one H to a metal atom, and leaves with one of the surface's halogen atoms", "what_changes": "the compound", "here": "MgF₂"}, {"series": "On MgF₂(110), a reagent hands one H to one Mg atom, and leaves with one of the surface's halogen atoms", "what_changes": "the reagent", "here": "SiHCl(CH₃)₂"}], "method": {"slab": "The slab was cut from the crystal, at r²SCAN+rVV10's lattice, as a stoichiometric and nonpolar one whose ending the learned potential PET-MAD chose. Both its sides were relaxed in r²SCAN+rVV10 before its lowest atoms were held. For this record DFT relaxed all but the 40 held atoms of the slab's 144 (Mg₄₈F₉₆), in a periodic cell of 13.02 by 13.78 Å at 62° (1.58 nm²) that is 25 Å high.", "dft": "Plane-wave PAW DFT, with a cutoff of 570 eV (around which the plane waves fade out), the Γ point alone, Gaussian smearing of 0.02 eV and a dipole correction. Each gas is one molecule in a box, at the same cutoff. Structures were converged on r²SCAN+rVV10's own forces, to 0.03 eV/Å unless a doubt says otherwise, by our optimiser, in which a learned potential only chooses the next point. Each energy is then a single point with a search for lower electronic states, magnetic ones included. The values in HSE06-D3(BJ), rev-vdW-DF2, RPBE and ωB97M-V are such single points on r²SCAN+rVV10's structures, and not those methods' own minima or saddles. RPBE has no dispersion term, so can put a state that dispersion binds, as it does a large adsorbed molecule, far too high.", "search": "Paths were searched with the potential PET-MAD (PET-MAD-S 1.6, learned from r²SCAN without spin), with D3(BJ) added. From 16 choices of reacting atoms it relaxed 261 poses with the bonds half made, tried to climb from 43 of them to saddles, and drove the bonds from 20 other starts, and found 22 paths, repeats included. The choices were of these sorts: Si goes to a bridging F that isn't bonded to that Mg atom; Si goes to a bridging F of the same Mg atom. 2 of the lowest paths were then tried in DFT. The record gives one that runs downhill from the gas if there is one, and otherwise the lowest, preferring those without side reactions. Each saddle has a negative curvature in DFT, and was followed down on both sides. A lower path, or another reaction altogether, may exist. Any barrier between the gas and the path's start wasn't searched for in DFT. Where a path's products lie above its saddle, it was ranked mostly by their energy in the potential. The chosen path began with the reagent's centre already on the anion, so DFT also sought the way there, by drawing that bond apart. The given path starts with the steps that it found. The potential also searched for deeper bound states, from about 30 starts in which the ligand had already passed. By the potential, none was deep enough for its rise to the products to exceed the path's largest.", "zero_point_terms": "They are harmonic, from the vibrations of 20 atoms at and around the reacting bonds, with all the others held.", "warnings": "The optimiser's points go through the program's interface for dynamics, which can warn of a trajectory's energy whenever the search jumps to an unrelated structure. A real change of electronic state at a given structure shows against its single point, and is then listed as a doubt."}, "known_errors": ["This sort missed our check against the temperatures at which chlorosilanes begin to exchange Cl for F on fluoride powders, which tests only an order. Over 14 cases, the path's highest point over the free reagent in r²SCAN+rVV10 put 16 of 22 like pairs (73%) in the measured order, where the mark was 75% and chance gives 50%. No other reagent or sort of surface was tested. Si(CH₃)₄, which doesn't react, lay above SiCl₄ on 5 of the 5 fluorides that have both values, where the mark was 5 of 6. No single step's measured barrier was found.", "A search with twice the effort and another seed led DFT to a highest saddle or a product over 0.1 eV lower in 8 of 28 repeated cases (by up to 1.19 eV), and to another sort of outcome in 3. On bare oxides alone, it found a lower one in 4 of 7. A finer k-mesh changed 14 cases' energies by 0.003 eV on average (0.4% of their mean size), and by at most 0.01.", "Molecules and crystals passed our check of the changes between like cases, against measured or tabulated enthalpies, which include the vibrations that these energies lack. r²SCAN+rVV10's mean errors, with their shares of the enthalpies' mean size, were 0.17 eV (5%) for 19 sublimations of halides, 0.10 eV (9%) for 13 gaseous dimers and adducts, 0.31 eV (33%) for 9 gas reactions that each exchange two to four F for Cl (half of it from InF₃ alone) and 0.33 eV (35%) for 4 reactions that form gaseous acetylacetonates. In the first two groups its values mostly lie above the enthalpies. On r²SCAN+rVV10's structures the four shares were 4, 8, 50 and 52% in HSE06-D3(BJ); 11, 10, 39 and 46% in rev-vdW-DF2; 43, 42, 41 and 53% in RPBE; 4, 5, 35 and 24% in ωB97M-V.", "Energies are electronic ones, extrapolated to no smearing, with no zero-point, thermal or entropy terms and no spin–orbit coupling. They hold for this slab and coverage, and the slab's size wasn't varied for this case."], "doubts": ["Some of these results are doubtful; see the notes after them."], "reacting_bonds": {"site_and_mechanism": "Si goes to a bridging F that isn't bonded to that Mg atom", "bonds_to_form": ["H146–Mg47", "Si145–F133"], "bonds_to_break": ["Si145–H146"]}, "outcome": "Two saddles were found on the path. The step's largest rise is from the adsorbed complex to the products apart.", "values": [{"quantity": "barrier", "definition": "The energy of saddle 2 less that of the adsorbed complex. It's the path's largest rise from a minimum to a later saddle. The path itself starts 0.23 eV above the latter, and no barrier between those two was calculated.", "eV": {"r²SCAN+rVV10": 1.63, "HSE06-D3(BJ)": 1.64, "rev-vdW-DF2": 1.61, "RPBE": 1.75, "ωB97M-V": 1.57}, "agreement": "The slab's 4 methods with dispersion span 0.07 eV, or 4% of r²SCAN+rVV10's value.", "zero_point_term_to_add_eV": {"r²SCAN+rVV10": -0.06}}, {"quantity": "saddle's energy from the gas", "definition": "The energy of saddle 2 less that of the reactants apart. It's negative where the saddle lies below the gas's level.", "eV": {"r²SCAN+rVV10": 0.63, "HSE06-D3(BJ)": 0.57, "rev-vdW-DF2": 0.74, "RPBE": 1.63, "ωB97M-V": 0.58}, "agreement": "The slab's 4 methods with dispersion agree on the sign, and span 0.17 eV, or 27% of r²SCAN+rVV10's value. RPBE, without dispersion, has the same sign as r²SCAN+rVV10.", "zero_point_term_to_add_eV": {"r²SCAN+rVV10": -0.03}}, {"quantity": "reverse barrier", "definition": "The energy of saddle 1 less that of intermediate 1. It's the largest such rise on the way back from the path's end. Each method takes its own largest such value, among the sound states that it calculated, so in rev-vdW-DF2 and RPBE it's from the path's end to saddle 2.", "eV": {"r²SCAN+rVV10": 0.07, "HSE06-D3(BJ)": 0.06, "rev-vdW-DF2": 0.02, "RPBE": -0.05, "ωB97M-V": 0.05}, "agreement": "The slab's 4 methods with dispersion span 0.05 eV. RPBE, without dispersion, has the opposite sign to r²SCAN+rVV10.", "zero_point_term_to_add_eV": {"r²SCAN+rVV10": -0.01}}, {"quantity": "largest rise", "definition": "Each method's own largest rise from one state to a later one, between the reactants and the products, among the states that it calculated. In r²SCAN+rVV10 it's from the adsorbed complex to the products apart.", "eV": {"r²SCAN+rVV10": 1.97, "HSE06-D3(BJ)": 2.0, "rev-vdW-DF2": 1.78, "RPBE": 1.81, "ωB97M-V": 1.91}, "agreement": "The slab's 4 methods with dispersion span 0.22 eV, or 11% of r²SCAN+rVV10's value.", "zero_point_term_to_add_eV": {"r²SCAN+rVV10": -0.05}}, {"quantity": "adsorption energy", "definition": "The energy of the adsorbed complex less that of the reactants apart. It's negative where the gas binds, before it reacts. Only places near the reacting sites were searched.", "eV": {"r²SCAN+rVV10": -1.01, "HSE06-D3(BJ)": -1.07, "rev-vdW-DF2": -0.87, "RPBE": -0.12, "ωB97M-V": -0.99}, "agreement": "The slab's 4 methods with dispersion agree on the sign, and span 0.20 eV, or 20% of r²SCAN+rVV10's value. RPBE, without dispersion, has the same sign as r²SCAN+rVV10.", "zero_point_term_to_add_eV": {"r²SCAN+rVV10": 0.03}}, {"quantity": "reaction energy", "definition": "The energy of the products apart less that of the reactants apart. It's negative where the step releases energy. The surface after was relaxed from this path's end, and may not be in its lowest form.", "eV": {"r²SCAN+rVV10": 0.96, "HSE06-D3(BJ)": 0.93, "rev-vdW-DF2": 0.91, "RPBE": 0.86, "ωB97M-V": 0.92}, "agreement": "The slab's 4 methods with dispersion agree on the sign, and span 0.05 eV, or 5% of r²SCAN+rVV10's value. RPBE, without dispersion, has the same sign as r²SCAN+rVV10.", "zero_point_term_to_add_eV": {"r²SCAN+rVV10": -0.02}}, {"quantity": "reaction energy before anything leaves", "definition": "The energy of the path's end less that of the reactants apart.", "eV": {"r²SCAN+rVV10": 0.57, "HSE06-D3(BJ)": 0.56, "rev-vdW-DF2": 0.71, "RPBE": 1.68, "ωB97M-V": 0.54}, "agreement": "The slab's 4 methods with dispersion agree on the sign, and span 0.17 eV, or 30% of r²SCAN+rVV10's value. RPBE, without dispersion, has the same sign as r²SCAN+rVV10.", "zero_point_term_to_add_eV": {"r²SCAN+rVV10": -0.04}}, {"quantity": "desorption energy of what leaves", "definition": "The energy of the products apart less that of the path's end. It includes the surface's relaxation afterwards, and no barrier to it was searched for.", "eV": {"r²SCAN+rVV10": 0.39, "HSE06-D3(BJ)": 0.37, "rev-vdW-DF2": 0.19, "RPBE": -0.82, "ωB97M-V": 0.38}, "agreement": "The slab's 4 methods with dispersion agree on the sign, and span 0.20 eV, or 51% of r²SCAN+rVV10's value. RPBE, without dispersion, has the opposite sign to r²SCAN+rVV10.", "zero_point_term_to_add_eV": {"r²SCAN+rVV10": 0.01}}], "rate_constants": {"about": "log₁₀ of rates in s⁻¹ over one saddle at one site, by harmonic transition-state theory. Each takes its method's energies, and r²SCAN+rVV10's quantum vibrations of the atoms that the zero-point terms cover, with those under 50 cm⁻¹ raised to that. The spread is that of the methods with dispersion. It isn't the whole error, since tunnelling, other paths, anharmonic motion and the other atoms' entropy are left out. None is given where a barrier is too low for the theory, or from a molecule that the method binds by under 3kT. They haven't been checked against measurements, and aren't rates of growth or etching.", "tables": [{"of": "From the gas over saddle 2. It's for a free site and an ideal gas at 1 Torr, and holds while adsorbed molecules mostly desorb again. None is given where they would mostly fill the site. The products lie above this saddle, so the whole step can be far slower.", "rates": [{"celsius": 150, "log10_per_second": {"r²SCAN+rVV10": -7.5, "HSE06-D3(BJ)": null, "rev-vdW-DF2": -8.9, "RPBE": -19.5, "ωB97M-V": -7.0}}, {"celsius": 250, "log10_per_second": {"r²SCAN+rVV10": -6.1, "HSE06-D3(BJ)": -5.5, "rev-vdW-DF2": -7.1, "RPBE": -15.7, "ωB97M-V": -5.6}, "spread_in_decades": 1.6}, {"celsius": 350, "log10_per_second": {"r²SCAN+rVV10": -5.0, "HSE06-D3(BJ)": -4.5, "rev-vdW-DF2": -5.9, "RPBE": -13.1, "ωB97M-V": -4.6}, "spread_in_decades": 1.4}]}, {"of": "From the adsorbed complex over saddle 2. The molecule can desorb instead, so this doesn't rank gases by how readily they react. The products lie above this saddle, so the whole step can be far slower.", "rates": [{"celsius": 150, "log10_per_second": {"r²SCAN+rVV10": -6.8, "HSE06-D3(BJ)": -6.9, "rev-vdW-DF2": -6.5, "RPBE": null, "ωB97M-V": -6.0}, "spread_in_decades": 0.9}, {"celsius": 250, "log10_per_second": {"r²SCAN+rVV10": -3.2, "HSE06-D3(BJ)": -3.3, "rev-vdW-DF2": -3.0, "RPBE": null, "ωB97M-V": -2.6}, "spread_in_decades": 0.7}, {"celsius": 350, "log10_per_second": {"r²SCAN+rVV10": -0.8, "HSE06-D3(BJ)": -0.8, "rev-vdW-DF2": -0.6, "RPBE": null, "ωB97M-V": -0.3}, "spread_in_decades": 0.5}]}]}, "notes": ["Once the gas had left, the ligand moved to another atom, from Mg47 to Mg34 and Mg36.", "The potential also found a route to the products apart with no saddle, whose top it puts at +1.0 eV, so the gas may be able to leave without crossing this one."], "states": {"about": "All of these are r²SCAN+rVV10's, unless a key names another method. An atom's number is its place in the cell, and a bonded neighbour is any atom within about 1.3 times the sum of the covalent radii, which at a saddle can be a mere contact. Energies count from the surface before the step, with any arriving gas far away. An imaginary wavenumber is from DFT's curvature along a direction that the optimiser's model gave, so its size is a lower limit. Stiff vibrations are the harmonic ones above 1300 cm⁻¹, of the atoms around the reacting bonds alone. A slab's gap and edges are those of the whole thin slab at its k-points, surface states and underside included, so they aren't the material's own. Where a molecule has no bound empty level, its LUMO is a state of its box. The dipole is the whole cell's, and is positive where its positive end is on top.", "in_order": [{"state": "the surface before the step", "is": "a minimum", "bonded_neighbours_Å": {"Mg47": "F111 1.91, F96 1.96, F128 1.96, F121 1.96, F118 1.96", "F133": "Mg34 1.90, Mg36 1.90"}, "bader_charges_e": {"Mg47": 1.8, "F133": -0.89}, "gap_eV": {"r²SCAN+rVV10": 6.8, "HSE06-D3(BJ)": 8.13}, "band_edges_from_the_vacuum_eV": {"r²SCAN+rVV10": {"highest_filled": -9.2, "lowest_empty": -2.39}, "HSE06-D3(BJ)": {"highest_filled": -10.34, "lowest_empty": -2.21}}, "dipole_e_Å": 0.0}, {"state": "the arriving gas", "is": "a molecule of SiC₂H₇Cl", "lengths_Å": {"Si145–H146": 1.48}, "bonded_neighbours_Å": {"Si145": "H146 1.48, C148 1.86, C152 1.86, Cl147 2.07", "H146": "Si145 1.48"}, "bader_charges_e": {"Si145": 2.92, "H146": -0.7}, "homo_lumo_gap_eV": {"r²SCAN+rVV10": 7.35, "HSE06-D3(BJ)": 7.63}}, {"state": "the adsorbed complex", "is": "a minimum off the path, the lowest that was found with the gas whole, which may lie at another site", "energy_eV": -1.01, "lengths_Å": {"Si145–H146": 1.49, "Cl147–Mg46": 2.61, "H146–Mg47": 2.08}, "bonded_neighbours_Å": {"Mg46": "F107 1.96, F118 1.97, F128 1.97, F126 1.98, F103 1.98, Cl147 2.61", "Mg47": "F111 1.92, F128 1.96, F118 1.96, F121 1.98, F96 1.98, H146 2.08", "Si145": "H146 1.49, C148 1.84, C152 1.84, Cl147 2.11", "H146": "Si145 1.49, Mg47 2.08", "Cl147": "Si145 2.11, Mg46 2.61"}, "bader_charges_e": {"Mg46": 1.79, "Mg47": 1.79, "Si145": 2.91, "H146": -0.73, "Cl147": -0.79, "sum over the atoms from the gas": 0.05}, "gap_eV": {"r²SCAN+rVV10": 6.39, "HSE06-D3(BJ)": 7.23}, "dipole_e_Å": 0.69, "other_bonds_since_the_reactants": "Mg46–Cl147 formed"}, {"state": "the path's start", "is": "a minimum", "energy_eV": -0.77, "lengths_Å": {"H146–Mg47": 2.09, "Si145–F133": 4.06, "Si145–H146": 1.5}}, {"state": "saddle 1", "is": "a saddle", "energy_eV": 0.24, "lengths_Å": {"H146–Mg47": 1.98, "Si145–F133": 2.11, "Si145–H146": 1.57}, "angles_deg": {"Si145–H146–Mg47": 160, "H146–Si145–F133": 73}, "imaginary_wavenumber_per_cm": 125, "bonded_neighbours_Å": {"Mg47": "F111 1.98, F128 1.99, F96 1.99, F121 2.00, F118 2.00, H146 1.98", "F133": "Mg36 1.98, Mg34 1.99, Si145 2.11", "Si145": "H146 1.57, C148 1.85, C152 1.86, F133 2.11, Cl147 2.14", "H146": "Si145 1.57, Mg47 1.98"}, "bader_charges_e": {"Mg47": 1.78, "F133": -0.9, "Si145": 2.93, "H146": -0.75}, "gap_eV": {"r²SCAN+rVV10": 4.87, "HSE06-D3(BJ)": 5.69}, "dipole_e_Å": -0.06}, {"state": "intermediate 1", "is": "a minimum", "energy_eV": 0.18, "lengths_Å": {"H146–Mg47": 1.93, "Si145–F133": 1.83, "Si145–H146": 1.63}, "bonded_neighbours_Å": {"Mg47": "H146 1.93, F96 1.99, F128 1.99, F111 2.00, F118 2.02, F121 2.02", "F133": "Si145 1.83, Mg36 2.05, Mg34 2.06", "Si145": "H146 1.63, F133 1.83, C148 1.86, C152 1.86, Cl147 2.22", "H146": "Si145 1.63, Mg47 1.93"}, "bader_charges_e": {"Mg47": 1.78, "F133": -0.92, "Si145": 2.96, "H146": -0.75}, "gap_eV": {"r²SCAN+rVV10": 4.62, "HSE06-D3(BJ)": 5.44}, "dipole_e_Å": -0.2}, {"state": "saddle 2", "is": "a saddle", "energy_eV": 0.63, "lengths_Å": {"H146–Mg47": 1.8, "Si145–F133": 1.69, "Si145–H146": 2.73}, "angles_deg": {"Si145–H146–Mg47": 129, "H146–Si145–F133": 69}, "imaginary_wavenumber_per_cm": 56, "bonded_neighbours_Å": {"Mg47": "H146 1.80, F128 2.02, F96 2.02, F118 2.07, F121 2.07, F111 2.13", "F133": "Si145 1.69, Mg34 2.17, Mg36 2.17", "Si145": "F133 1.69, C148 1.83, C152 1.83, Cl147 2.10", "H146": "Mg47 1.80"}, "bader_charges_e": {"Mg47": 1.75, "F133": -0.93, "Si145": 3.01, "H146": -0.75}, "gap_eV": {"r²SCAN+rVV10": 3.59, "HSE06-D3(BJ)": 4.32}, "dipole_e_Å": 0.31}, {"state": "the path's end", "is": "a minimum", "energy_eV": 0.57, "lengths_Å": {"H146–Mg47": 1.8, "Si145–F133": 1.67, "Si145–H146": 3.49}, "bonded_neighbours_Å": {"Mg47": "H146 1.80, F96 2.02, F128 2.02, F121 2.07, F118 2.07, F111 2.16", "F133": "Si145 1.67, Mg34 2.22, Mg36 2.22", "Si145": "F133 1.67, C152 1.82, C148 1.82, Cl147 2.10", "H146": "Mg47 1.80"}, "bader_charges_e": {"Mg47": 1.75, "F133": -0.92, "Si145": 3.03, "H146": -0.77}, "gap_eV": {"r²SCAN+rVV10": 3.42, "HSE06-D3(BJ)": 4.11}, "dipole_e_Å": 0.56, "other_bonds_since_the_reactants": "Mg42–Cl147 formed"}, {"state": "the surface after the step", "is": "a minimum", "lengths_Å": {"H146–Mg47": 3.52}, "stiff_vibrations_per_cm": [1360], "bonded_neighbours_Å": {"Mg47": "F111 1.91, F128 1.96, F96 1.96, F121 1.96, F118 1.96", "H146": "Mg36 1.86, Mg34 1.86"}, "bader_charges_e": {"Mg47": 1.8, "H146": -0.79}, "gap_eV": {"r²SCAN+rVV10": 4.68, "HSE06-D3(BJ)": 5.48}, "band_edges_from_the_vacuum_eV": {"r²SCAN+rVV10": {"highest_filled": -7.01, "lowest_empty": -2.32}, "HSE06-D3(BJ)": {"highest_filled": -7.61, "lowest_empty": -2.12}}, "dipole_e_Å": 0.04, "other_bonds_since_the_reactants": "Mg34–H146 and Mg36–H146 formed"}, {"state": "the leaving gas", "is": "a molecule of SiC₂H₆ClF", "lengths_Å": {"Si145–F133": 1.6}, "bonded_neighbours_Å": {"F133": "Si145 1.60", "Si145": "F133 1.60, C148 1.84, C152 1.84, Cl147 2.06"}, "bader_charges_e": {"F133": -0.87, "Si145": 3.08}, "homo_lumo_gap_eV": {"r²SCAN+rVV10": 7.41, "HSE06-D3(BJ)": 7.7}}]}, "structures": {"about": "Positions in Å of the reacting groups and the atoms that hold them, with the vacuum along +z. The minima and saddles are r²SCAN+rVV10's. The slab is periodic in its plane, so two bonded atoms may be printed a cell apart.", "the path's start": "Mg34 6.51 1.52 13.93; Mg36 6.51 4.55 13.91; Mg42 9.76 3.04 13.72; Mg47 3.26 3.03 13.76; F96 2.01 4.56 13.81; F111 3.25 3.02 11.82; F118 4.49 1.50 13.88; F121 4.50 4.56 13.81; F128 2.02 1.50 13.87; F133 6.49 3.04 15.06; Si145 3.07 3.99 17.04; H146 3.19 3.08 15.85; Cl147 4.68 3.48 18.20; C148 3.25 5.76 16.49; H149 3.28 6.41 17.37; H150 4.20 5.92 15.97; H151 2.35 6.06 15.94; C152 1.48 3.65 17.90; H153 1.40 4.25 18.80; H154 0.65 3.88 17.23; H155 1.40 2.60 18.18", "saddle 1": "Mg34 6.53 1.48 13.81; Mg36 6.52 4.60 13.82; Mg42 9.81 3.03 13.74; Mg47 3.35 3.03 13.83; F96 2.07 4.55 13.96; F111 3.24 3.04 11.85; F118 4.55 1.44 13.64; F121 4.54 4.63 13.72; F128 2.07 1.51 13.95; F133 6.26 3.04 15.01; Si145 5.17 2.86 16.81; H146 4.12 2.88 15.65; Cl147 7.18 2.50 17.48; C148 4.84 4.56 17.47; H149 5.21 4.65 18.49; H150 5.36 5.30 16.86; H151 3.77 4.76 17.45; C152 4.37 1.38 17.63; H153 4.70 1.27 18.67; H154 3.28 1.46 17.59; H155 4.68 0.48 17.10", "saddle 2": "Mg34 6.51 1.42 13.73; Mg36 6.51 4.65 13.73; Mg42 9.80 3.04 13.75; Mg47 3.30 3.04 14.03; F96 2.02 4.59 13.86; F111 3.26 3.04 11.90; F118 4.57 1.43 13.69; F121 4.57 4.64 13.69; F128 2.02 1.48 13.86; F133 6.35 3.04 15.17; Si145 6.27 3.04 16.86; H146 3.77 3.04 15.77; Cl147 8.36 3.03 17.11; C148 5.64 4.61 17.55; H149 5.97 4.66 18.59; H150 6.03 5.47 17.02; H151 4.55 4.61 17.51; C152 5.63 1.47 17.55; H153 5.97 1.40 18.59; H154 4.55 1.47 17.52; H155 6.01 0.60 17.01", "the path's end": "Mg34 6.51 1.41 13.70; Mg36 6.51 4.67 13.70; Mg42 9.79 3.04 13.79; Mg47 3.29 3.04 14.06; F96 2.02 4.59 13.85; F111 3.26 3.04 11.90; F118 4.57 1.44 13.71; F121 4.57 4.63 13.71; F128 2.01 1.48 13.85; F133 6.62 3.03 15.20; Si145 7.07 3.03 16.81; H146 3.73 3.03 15.81; Cl147 9.16 3.03 16.57; C148 6.53 4.58 17.60; H149 6.83 4.57 18.65; H150 6.92 5.47 17.11; H151 5.43 4.61 17.55; C152 6.53 1.49 17.60; H153 6.83 1.50 18.65; H154 5.43 1.46 17.56; H155 6.91 0.60 17.12"}, "notes_on_the_results": {"doubts": ["Another proposed path, which might be lower, came to nothing in DFT. The path has a hump, at which no saddle was found.", "In the adsorbed complex, from which the barrier counts, the gas is bonded to Mg46 and not to the reacting site. It binds there by 1.01 eV in r²SCAN+rVV10, so much of that value may be its release, and not the reaction's own barrier."]}, "run_times": ["search for a molecule's low forms with the learned potential OrbMol-v2, 2 runs (11 atoms): 16 to 19 s each on 8 vCPUs (AMD EPYC).", "search for the step's paths with the learned potential PET-MAD and D3(BJ) (155 atoms): 6,096 s on 16 vCPUs (Intel Xeon).", "r²SCAN+rVV10 relaxation, with the learned potential PET-MAD choosing the steps, 8 runs (144 to 155 atoms): 34 to 299 s each on 16 vCPUs (AMD EPYC, Intel Xeon).", "r²SCAN+rVV10 single point, with a search for lower electronic states, 13 runs (144 to 155 atoms): 54 to 208 s each on 16 vCPUs (AMD EPYC, AMD EPYC 9755, Intel Xeon, Intel Xeon 6975P-C).", "r²SCAN+rVV10 relaxation of a molecule in the DFT code, with the learned potential PET-MAD choosing the steps, 3 runs (11 atoms): 21 to 43 s each on 8 vCPUs (AMD EPYC, Intel Xeon).", "r²SCAN+rVV10 single point of a molecule in the DFT code, with a search for lower electronic states, 5 runs (11 atoms): 28 to 56 s each on 8 vCPUs (AMD EPYC, AMD EPYC 9755).", "r²SCAN+rVV10 search for saddles and their ends in the DFT code, with the learned potential PET-MAD choosing the steps, 2 runs (155 atoms): 869 to 2,659 s each on 16 vCPUs (AMD EPYC).", "rev-vdW-DF2 single point of a molecule in the DFT code, with a search for lower electronic states, 4 runs (11 atoms): 21 to 32 s each on 8 vCPUs (AMD EPYC).", "RPBE single point of a molecule in the DFT code, with a search for lower electronic states, 4 runs (11 atoms): 11 to 16 s each on 8 vCPUs (AMD EPYC).", "HSE06-D3(BJ) single point of a molecule in the DFT code, with a search for lower electronic states, 4 runs (11 atoms): 25 to 35 s each on 8 vCPUs (AMD EPYC).", "ωB97M-V single point of a molecule in the DFT code, with a search for lower electronic states, 2 runs (11 atoms): 68 to 90 s each on 8 vCPUs (AMD EPYC).", "rev-vdW-DF2 single point, with a search for lower electronic states, 4 runs (144 to 155 atoms): 40 to 173 s each on 16 vCPUs (AMD EPYC, Intel Xeon).", "RPBE single point, with a search for lower electronic states, 4 runs (144 to 155 atoms): 30 to 49 s each on 16 vCPUs (AMD EPYC).", "HSE06-D3(BJ) single point, with a search for lower electronic states, 2 runs (144 atoms): 290 to 401 s each on 16 vCPUs (AMD EPYC, Intel Xeon).", "ωB97M-V single point, with a search for lower electronic states, 2 runs (144 atoms): 1,090 to 1,373 s each on 16 vCPUs (Intel Xeon).", "rev-vdW-DF2 single points on 5 structures in the DFT code, with a search for lower electronic states (155 atoms): 425 s on 16 vCPUs (Intel Xeon).", "RPBE single points on 5 structures in the DFT code, with a search for lower electronic states (155 atoms): 362 s on 16 vCPUs (AMD EPYC 9755).", "HSE06-D3(BJ) single points on 5 structures in the DFT code, with a search for lower electronic states (155 atoms): 2,882 s on 16 vCPUs (Intel Xeon 6975P-C).", "ωB97M-V single points on 5 structures in the DFT code, with a search for lower electronic states (155 atoms): 168 s on one H100.", "r²SCAN+rVV10 force constants by finite differences in the DFT code, 7 runs (144 to 155 atoms): 739 to 4,194 s each on 16 vCPUs (AMD EPYC 9755, Intel Xeon, Intel Xeon 6975P-C).", "r²SCAN+rVV10 force constants by finite differences in the DFT code, 2 runs (11 atoms): 246 to 350 s each on 8 vCPUs (AMD EPYC).", "HSE06-D3(BJ) single point, with a search for lower electronic states, 2 runs (144 to 155 atoms): 17 to 20 s each on one H100.", "ωB97M-V single point, with a search for lower electronic states (155 atoms): 45 s on one H100.", "search for bound states with the learned potential PET-MAD and D3(BJ) (155 atoms): 616 s on 16 vCPUs (AMD EPYC).", "ωB97M-V single point, with a search for lower electronic states (144 atoms): 32 s on one H200.", "search for low forms with the learned potential PET-MAD and D3(BJ) (144 atoms): 2,484 s on 16 vCPUs (AMD EPYC).", "r²SCAN+rVV10 relaxation of a molecule in the DFT code, with the learned potential OrbMol-v2 choosing the steps, 2 runs (11 atoms): 19 to 21 s each on 16 vCPUs (AMD EPYC).", "a run of the DFT code that needed more memory, 2 runs (11 atoms): 24 to 52 s each on 8 vCPUs (AMD EPYC).", "ωB97M-V single point of a molecule in the DFT code, with a search for lower electronic states (11 atoms): 19 s on one H100.", "ωB97M-V single point of a molecule in the DFT code, with a search for lower electronic states (11 atoms): 19 s on one H200."]}